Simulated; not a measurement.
{"formula": "La2BiN", "space_group": "P4/nmm", "property": "Raman spectrum", "method": {"name": "harmonic modes at Γ, from force constants by displacements in r²SCAN+rVV10", "program": "The DFT code, with our own scripts for the modes and their symmetries", "known_error": "In our tests on 8 metals, half of 23 measured Raman lines were met within 2.1%, but three were 13 to 15% off."}, "notes": ["Only a few kinds of bond are examined in naming a mode's motion, so it may also stretch others.", "The lines' areas aren't calculated.", "A negative frequency is an imaginary one.", "The k-points can move a metal's low modes far: in our tests a denser mesh raised one by half in one metal, and made a large imaginary one real in another.", "The vibrations are calculated without spin–orbit coupling, which can shift them with such heavy atoms."], "caution": "Some of these results are doubtful; see the notes after them.", "structure": {"origin_choice": 2, "cell": {"a": 4.81, "c": 9.498}, "sites": [["La", "2a", 0.75, 0.25, 0], ["La", "2c", 0.25, 0.25, 0.3269], ["Bi", "2c", 0.25, 0.25, 0.6995], ["N", "2c", 0.25, 0.25, 0.0884]], "relaxed_in": "r²SCAN+rVV10", "starting_structure": "a calculated one from the Materials Project"}, "values": {"lines_allowed_by_symmetry": 8, "strongest_line_cm-1": null, "strongest_line_percent_of_area": null, "strongest_line_efficiency_1e-9_per_cm_per_sr": null, "total_efficiency_1e-9_per_cm_per_sr": null, "lines": [{"frequency_cm-1": -17, "symmetry": "Eg", "kinetic_energy_and_motion": "Bi 53%, La 36%"}, {"frequency_cm-1": 72, "symmetry": "A1g", "kinetic_energy_and_motion": "Bi 100%"}, {"frequency_cm-1": 80, "symmetry": "B1g", "kinetic_energy_and_motion": "La 100%"}, {"frequency_cm-1": 93, "symmetry": "Eg", "kinetic_energy_and_motion": "La 50%, Bi 46%"}, {"frequency_cm-1": 126, "symmetry": "A1g", "kinetic_energy_and_motion": "La 97%"}, {"frequency_cm-1": 127, "symmetry": "Eg", "kinetic_energy_and_motion": "La 75%, N 24%"}, {"frequency_cm-1": 201, "symmetry": "Eg", "kinetic_energy_and_motion": "N 60%, La 39%; stretches La–N"}, {"frequency_cm-1": 479, "symmetry": "A1g", "kinetic_energy_and_motion": "N 97%; stretches La–N"}], "optical_modes_by_where_symmetry_allows_them": {"Raman": "3A1g + B1g + 4Eg", "infrared": "3A2u + 3Eu"}}, "ground_state": {"method": "r²SCAN+rVV10", "program": "dft", "energy_above_hull_meV_per_atom": 0, "magnetic_order": "none"}, "notes_on_the_results": {"notes": ["In r²SCAN+rVV10 the crystal has no gap, so any laser would be in resonance.", "The lowest frequency is too near zero to tell whether the crystal would distort, since for such a vibration a real one under 41 cm⁻¹ can't be told from an imaginary one.", "Its harmonic spectrum, by frozen waves, has a mode of 37i cm⁻¹ at Z, so the crystal may distort at 0 K, and all of this is for the undistorted structure.", "The remaining notes are on the crystal's structure and ground state.", "The ground state's bands, in r²SCAN+rVV10, touch or overlap only slightly, and that functional can close a real gap.", "Spin–orbit coupling takes the ground state's density of states at the Fermi level from 0.06 to 0.10 per eV per atom."]}, "run_times": {"this_property": ["r²SCAN+rVV10 finite-difference Γ-point phonons with their ground state (8 atoms, 400 k-points): 2.9 min on 16 vCPUs (AMD EPYC)."]}}